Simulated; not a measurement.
{"material": "amorphous As₃₀Ge₂₄S₂₆Se₂₀", "nominal_atomic_percent": {"As": 30.0, "Ge": 24.0, "S": 26.0, "Se": 20.0}, "how_its_cells_were_made": "A learned potential (a NEP) cooled 6 melts of about 100 atoms (starting temperature 1200 K) at 0.7 K/ps, under 0.3 GPa, and another, PET-MAD, annealed them. VASP, in r²SCAN+rVV10 without spin, then relaxed each glass's atoms and volume at 0 K. The melts were cooled under a load, which was chosen to bring six trial glasses near their measured densities. So fast a quench leaves more disorder than a real glass has, and the composition may really crystallise or unmix.", "cell": "Number 2 of 6. One cell's values scatter about the glass's.", "atoms_in_the_cell": {"As": 30, "Ge": 24, "S": 26, "Se": 20}, "structure": {"method": "A learned potential's quench, last relaxed in r²SCAN+rVV10 by our DFT code.", "cubic_cell_side_angstrom": 14.09, "positions_angstrom": {"As": [[11.69, 4.51, 4.72], [3.23, 13.54, 2.74], [2.15, 12.63, 9.28], [12.85, 8.73, 3.34], [4.29, 9.17, 7.13], [13.92, 12.6, 11.87], [3.91, 11.97, 4.57], [8.16, 9.07, 8.12], [10.53, 4.49, 0.27], [3.58, 10.36, 0.42], [0.29, 0.04, 9.98], [2.22, 11.9, 11.64], [9.24, 6.59, 0.16], [4.01, 8.12, 11.57], [4.34, 9.25, 2.47], [8.61, 3.3, 13.23], [7.98, 2.4, 1.39], [1.58, 1.85, 11.04], [4.8, 12.45, 1.09], [7.64, 13.46, 10.29], [2.34, 10.24, 3.63], [12.11, 2.11, 4.47], [5.79, 11.21, 3.06], [6.6, 9.28, 6.09], [1.51, 11.95, 2.02], [3.34, 4.0, 13.64], [0.22, 10.63, 6.37], [12.52, 13.83, 1.68], [13.53, 12.2, 3.22], [5.37, 9.72, 12.89]], "Ge": [[5.26, 6.35, 0.5], [5.47, 6.03, 6.93], [4.84, 0.72, 11.64], [11.36, 4.06, 7.15], [13.49, 4.41, 12.08], [9.57, 2.2, 7.24], [8.0, 0.05, 12.63], [9.84, 7.83, 12.22], [6.41, 2.54, 5.72], [1.03, 6.77, 13.06], [10.63, 11.14, 3.24], [10.8, 6.05, 10.04], [10.35, 8.17, 1.62], [2.07, 9.5, 11.26], [5.8, 3.38, 2.13], [5.08, 8.38, 9.37], [13.72, 12.89, 5.57], [0.06, 2.25, 5.82], [13.87, 5.62, 4.81], [10.64, 11.38, 6.55], [0.42, 10.97, 8.78], [9.99, 11.25, 13.84], [6.87, 1.46, 9.18], [1.48, 5.12, 7.42]], "S": [[0.12, 6.8, 6.64], [5.74, 5.63, 2.55], [12.24, 9.77, 6.29], [3.65, 7.19, 6.31], [8.74, 6.53, 10.73], [2.87, 0.88, 12.65], [9.11, 11.24, 4.99], [9.06, 10.06, 1.68], [11.01, 6.17, 7.84], [4.92, 2.23, 10.02], [12.41, 8.91, 1.1], [6.49, 8.12, 14.06], [5.42, 4.76, 13.04], [5.7, 6.26, 9.12], [5.39, 1.93, 3.85], [3.73, 2.82, 1.37], [6.2, 1.2, 13.33], [8.95, 9.82, 12.27], [0.68, 8.93, 12.95], [13.44, 5.62, 13.97], [0.17, 6.86, 3.02], [1.24, 0.35, 6.08], [1.28, 8.94, 9.25], [9.8, 1.37, 12.89], [7.94, 12.4, 13.96], [6.82, 9.7, 9.8]], "Se": [[5.43, 12.69, 10.77], [10.72, 7.64, 3.89], [11.72, 13.5, 6.71], [13.2, 1.99, 2.37], [13.98, 2.18, 12.7], [2.77, 6.27, 0.68], [10.34, 13.55, 2.59], [12.69, 11.24, 10.35], [11.98, 7.76, 11.12], [9.49, 3.98, 2.4], [1.59, 3.96, 4.98], [8.44, 3.62, 5.43], [6.53, 0.53, 6.98], [11.5, 3.93, 10.89], [8.38, 3.24, 9.16], [13.61, 3.21, 7.97], [9.47, 11.08, 8.56], [7.2, 6.98, 5.62], [4.78, 3.79, 6.91], [1.24, 5.55, 11.03]]}}, "density": {"method": "The volume that VASP's r²SCAN+rVV10 gave after the learned potential's quench.", "known_error": "It was about 4% under the measured density in 32 chalcogenide glasses and films.", "g_per_cm3": 3.8}, "thermal_conductivity": {"method": "Calculated by the harmonic theory of Allen and Feldman, in r²SCAN+rVV10 without spin, by our plane-wave PAW DFT code. That relaxed the cell's atoms again at its volume, to 0.003 eV/Å, and found its force constants by perturbation theory, at 300 eV and Γ. They were interpolated to 4×4×4 wavevectors, with the long-ranged forces of the Born charges. A mode's diffusivity sums its couplings to the others by the heat flux, and we gave that sum's delta function a Gaussian's standard deviation of 0.51 meV, which is four spacings of the lower half of the modes. The modes have Bose–Einstein statistics, and the structure is frozen at every temperature. Anharmonicity, the long free paths of sound waves, any electrons' heat and a film's interfaces are left out.", "known_error": "It usually reads low, and it failed its check on changes. For about 35 chalcogenide glasses and films at room temperature, it gave a median of about 0.75 of the measured value, and 0.6 to 1.15 for eight in ten. Most bulk selenides read about 0.7, as did Ge₂Sb₂Te₅, the best-measured film, while one laboratory's films and two Te-rich glasses mostly read high. It followed the changes among bulk Ge–Ga–Se glasses, but among like tellurides it did worse than assuming none. Other temperatures are unchecked, and many such glasses soften or crystallise below 600 K.", "cautions": ["Some of these results are doubtful; see the notes after them."], "at_300_k_w_per_m_k": 0.151, "along_x_y_and_z_at_300_k_w_per_m_k": [0.133, 0.168, 0.151], "by_temperature_w_per_m_k": {"100 K": 0.132, "150 K": 0.142, "200 K": 0.147, "250 K": 0.149, "300 K": 0.151, "400 K": 0.152, "500 K": 0.153, "600 K": 0.153}, "notes_on_the_results": {"cautions": ["In this cell, some interpolated modes away from Γ are imaginary, and are left out."]}}, "dielectric_response": {"method": "Perturbation theory in r²SCAN+rVV10 by our DFT code, on one shifted k-point, with the ions' part from the harmonic modes at Γ. One soft mode can dominate that part in a cell.", "known_error": "These weren't checked against measurements, and defect levels in a quenched cell's gap can inflate them. In 99 chalcogenide cells the electronic constant was a median 6% above that of a method in VASP, and the static one 9%.", "electronic_dielectric_constant": 6.96, "static_dielectric_constant": 10.0, "mean_born_charges_e": {"As": 0.39, "Ge": 2.24, "S": -1.57, "Se": -1.25}}, "run_times": ["r²SCAN+rVV10 relaxation, perturbation theory with a field and Allen–Feldman sums in our DFT code (100 atoms): 960 s on 16 vCPUs (AMD EPYC)."]}